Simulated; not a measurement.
{"formula": "C16H13BrN2O2", "space_group": "P-1", "property": "spin–orbit splittings at the band edges", "method": {"name": "r²SCAN with spin–orbit coupling", "program": "dft", "known_error": "In our tests on 11 semiconductors with no atom heavier than tellurium, r²SCAN's split-off energies were typically 5% under the measured ones (in Carrier and Wei, arXiv:cond-mat/0403409), while its gaps are usually too narrow, and its spin splittings have had only one test against measurement (Sakano et al., arXiv:1205.3005)."}, "notes": ["The bands, and so the gap, were made self-consistent with spin–orbit coupling, with no atom moved.", "The crystal has an inversion, which with time reversal keeps every level twofold, so no band's spins are split.", "Coordinates of k are in the reciprocal axes of the conventional cell.", "The remaining notes are on the crystal's structure and ground state.", "In a crystal of molecules, the gap in r²SCAN+rVV10 was typically 35 to 45% narrower than by G₀W₀ in our tests."], "structure": {"cell": {"a": 8.406, "b": 9.614, "c": 9.896, "alpha": 68.33, "beta": 67.8, "gamma": 89.41}, "sites": [["C", "2i", 0.0138, 0.2909, 0.1051], ["C", "2i", 0.0502, 0.7504, 0.9876], ["C", "2i", 0.0525, 0.7896, 0.7312], ["C", "2i", 0.1253, 0.8889, 0.1865], ["C", "2i", 0.1792, 0.8753, 0.9178], ["C", "2i", 0.1853, 0.9103, 0.6632], ["C", "2i", 0.189, 0.7611, 0.2864], ["C", "2i", 0.2492, 0.9549, 0.7534], ["C", "2i", 0.2494, 0.9267, 0.0144], ["C", "2i", 0.3293, 0.4558, 0.186], ["C", "2i", 0.3195, 0.5314, 0.6629], ["C", "2i", 0.3252, 0.3871, 0.663], ["C", "2i", 0.4018, 0.8444, 0.029], ["C", "2i", 0.4287, 0.5842, 0.7151], ["C", "2i", 0.457, 0.5069, 0.2363], ["C", "2i", 0.4659, 0.6503, 0.24], ["H", "2i", -0.0033, 0.6854, 0.1147], ["H", "2i", 0.0035, 0.7598, 0.6573], ["H", "2i", -0.0107, 0.8588, 0.2132], ["H", "2i", 0.1166, 0.3865, 0.0487], ["H", "2i", 0.134, 0.9842, 0.2197], ["H", "2i", 0.1967, 0.4444, 0.2725], ["H", "2i", 0.234, 0.6014, 0.6188], ["H", "2i", 0.2442, 0.3436, 0.6196], ["H", "2i", 0.2998, 0.0474, 0.9491], ["H", "2i", 0.3502, 0.3469, 0.177], ["H", "2i", 0.3498, 0.052, 0.6988], ["H", "2i", 0.3388, 0.5378, 0.0708], ["H", "2i", 0.4281, 0.6971, 0.7154], ["O", "2i", 0.1161, 0.68, 0.4256], ["O", "2i", 0.4602, 0.1469, 0.0771], ["N", "2i", 0.3556, 0.751, 0.1873], ["N", "2i", 0.4296, 0.2955, 0.7132], ["Br", "2i", 0.2816, 0.0196, 0.4396]], "relaxed_in": "r²SCAN+rVV10", "starting_structure": "a measured one from the Crystallography Open Database"}, "values": {"r²SCAN_gap_without_the_coupling_eV": 3.98, "r²SCAN_gap_with_the_coupling_eV": 3.98, "valence_top_at": "near k = (0.29, 0.29, 0.08)", "conduction_bottom_at": "near k = (0.46, −0.25, 0.21)", "valence_spin_splitting_meV": 0, "valence_spin_splitting_coefficient_α_eV_Å": 0, "conduction_spin_splitting_meV": 0, "conduction_spin_splitting_coefficient_α_eV_Å": 0}, "ground_state": {"method": "r²SCAN+rVV10", "program": "dft", "energy_above_hull_meV_per_atom": 231, "magnetic_order": "none"}, "notes_on_the_results": {"notes": ["Without the coupling, neither edge is a threefold level that lies clear of the other bands, so no split-off energy is given.", "The remaining notes are on the crystal's structure and ground state.", "Its volume ends 6% smaller than in the measured structure from which it began. The calculation leaves out thermal and zero-point expansion."]}, "run_times": {"this_property": ["r²SCAN single point, 2 runs (68 atoms): 15 s (18 k-points) and 76 s (64 k-points) on 16 vCPUs.", "r²SCAN single point with band energies, 2 runs (68 atoms, 18 k-points): 43 s (bands at 46 k-points) and 50 s (bands at 78 k-points) on 16 vCPUs (Intel Xeon).", "r²SCAN+SOC single point with band energies (68 atoms, 18 k-points, with a search for the band edges over many further k-points): 36 s on 16 vCPUs (Intel Xeon).", "Together these used 59 vCPU-minutes."]}}